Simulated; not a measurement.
{"formula": "CsRbSnCl6", "space_group": "P312", "property": "refractive index and optical absorption", "method": {"name": "r²SCAN+rVV10 by independent particles, moved to HSE06's gap, without excitons, local fields, phonons or spin–orbit coupling", "program": "dft", "known_error": "In our tests on 54 crystals with direct gaps over 1.2 eV, it missed the refractive index measured below the gap by 3% on average, while Abbe numbers were about a quarter too high, and absorption near the edge was often only half the measured."}, "notes": ["The onsets rest on HSE06's gap, which is too narrow in such halides, and leave out excitons, which lower a real edge and so take back part of that error. In our tests on five, that gap lay from 1.5 eV under the measured edge of absorption to 0.3 above it.", "The remaining notes are on the crystal's structure and ground state.", "The gap of a halide in r²SCAN+rVV10 is typically 25 to 35% too narrow, by our tests."], "structure": {"cell": {"a": 7.746, "c": 6.452}, "sites": [["Cs", "1a", 0, 0, 0], ["Rb", "1d", "1/3", "2/3", 0.5], ["Sn", "1f", "2/3", "1/3", 0.5], ["Cl", "6l", 0.4102, 0.0741, 0.7204]], "relaxed_in": "r²SCAN+rVV10", "starting_structure": "a calculated one from the Alexandria database"}, "values": {"refractive_index_at_long_wavelengths": 1.6, "electronic_permittivity": 2.56, "refractive_index_at_589_nm": 1.62, "refractive_index_at_589_nm_by_polarisation": {"across c": 1.63, "along c": 1.62}, "birefringence_at_long_wavelengths": 0.011, "birefringence_at_589_nm": 0.011, "abbe_number": 37, "onset_of_direct_absorption_at_1_per_μm_eV": 4.6, "onset_above_band_gap_eV": 0.23, "onset_of_direct_absorption_at_10_per_μm_eV": 4.96, "direct_absorption_at_589_nm_per_μm": 0, "efficiency_of_an_ideal_solar_cell_0.5_μm_thick_by_direct_absorption_percent": 0.0}, "ground_state": {"method": "r²SCAN+rVV10", "program": "dft", "energy_above_hull_meV_per_atom": 122, "magnetic_order": "none"}, "notes_on_the_results": {"notes": ["Every transition is moved up by 0.88 eV, which makes the least direct gap 4.38 eV, as in HSE06. That is also its band gap.", "The transition across r²SCAN+rVV10's least direct gap, at Γ, is forbidden or nearly so: its Kane energy 2|p|²/m is under 0.01 eV. The first transition at that point whose mean Kane energy is 1 eV or more lies 0.46 eV higher.", "The polarisations' onsets lie close together: their spread, from where one reaches 1 per μm to where all do, is 0.05 eV.", "Up to 11 eV, the mean ε₂, smoothed by 0.1 eV, has peaks of 1.2 at 5.2 eV, 6.8 at 7.5 eV and 4.0 at 9.2 eV."]}, "run_times": {"this_property": ["HSE06 single point with band energies (9 atoms, 3×3×3 k-mesh, bands at 6 k-points): 19 s on 16 vCPUs (Intel Xeon).", "r²SCAN+rVV10 single point with independent-particle optics (9 atoms, 80 k-points, 94 bands, k·p interpolation between the k-points): 55 s on 4 vCPUs (Intel Xeon).", "r²SCAN+rVV10 single point with independent-particle optics (9 atoms, 80 k-points, 1 k-point for the optics, 27 empty bands): 38 s on 4 vCPUs (Intel Xeon).", "Together these used 11 vCPU-minutes."]}}